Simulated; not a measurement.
{"formula": "Ba3Pd7Ge4", "space_group": "C2/m", "property": "plasma frequency and Fermi velocity", "method": {"name": "r²SCAN", "program": "The DFT code and BoltzTraP2 26.3.1", "known_error": "In our tests on 28 metals, its plasma frequencies missed the measured ones by 13% in the median and were mostly too high, most of all in the magnets Fe and FeSn, at 1.7 and 2.6 times the measured."}, "notes": ["BoltzTraP2 interpolated the bands from 1453 irreducible k-points. The sums over the Fermi surface are at 300 K, without spin–orbit coupling. The plasma frequency is Drude's, unscreened. All electrons are taken to have one mean free path λ, which isn't calculated. Correlations that make electrons heavier are left out."], "values": {"plasma_frequency_eV": 2.36, "rms_fermi_velocity_1e5_m_per_s": 2.95, "resistivity_times_mean_free_path_1e-16_ohm_m2": 29.5, "lowest_plasma_frequency_eV": 1.44, "highest_plasma_frequency_eV": 3.0, "resistivity_times_mean_free_path_along_best_axis_1e-16_ohm_m2": 20.2, "resistivity_times_mean_free_path_along_worst_axis_1e-16_ohm_m2": 61.4}, "structure": {"cell": {"a": 16.821, "b": 4.222, "c": 11.131, "beta": 128.77}, "sites": [["Ba", "2a", 0, 0, 0], ["Ba", "4i", 0.3093, 0, 0.3108], ["Pd", "2c", 0, 0, 0.5], ["Pd", "4i", 0.1721, 0, 0.9093], ["Pd", "4i", 0.3057, 0, 0.5971], ["Pd", "4i", 0.4913, 0, 0.2842], ["Ge", "4i", 0.1013, 0, 0.3886], ["Ge", "4i", 0.3507, 0, 0.0062]], "relaxed_in": "r²SCAN", "starting_structure": "a calculated one from the Alexandria database"}, "ground_state": {"method": "r²SCAN", "program": "dft", "energy_above_hull_meV_per_atom": 110, "magnetic_order": "none"}, "notes_on_the_results": {"notes": ["The plasma frequency is 3.00 eV along b, 2.38 at 9° from the normal to the bc plane and 1.44 at 9° from c, with a root mean square of 2.36. On their own k-mesh, these sums have 0.54 states per eV and atom at the Fermi level.", "The resistivity times λ is 20.2 × 10⁻¹⁶ Ω m² along b, 27.8 at 12° from the normal to the bc plane and 61.4 at 12° from c, with a harmonic mean of 29.5."]}, "run_times": {"this_property": ["r²SCAN single point with band energies, 8 runs (14 atoms, 135 k-points): from 26 s (bands at 85 k-points) to 3.0 min (bands at 726 k-points) on 16 vCPUs, summing to 8.2 min.", "BoltzTraP2, band interpolation and Boltzmann transport, 4 runs (14 atoms, 7 bands): from 3 s (205 irreducible k-points) to 9 s (1,453 irreducible k-points) on 4 vCPUs (AMD EPYC), summing to 20 s.", "Together these used 2.2 vCPU-hours."]}}